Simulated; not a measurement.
{"formula": "YFe2Ni", "space_group": "R-3m", "property": "plasma frequency and Fermi velocity", "method": {"name": "r²SCAN", "program": "The DFT code and BoltzTraP2 26.3.1", "known_error": "In our tests on 28 metals, its plasma frequencies missed the measured ones by 13% in the median and were mostly too high, most of all in the magnets Fe and FeSn, at 1.7 and 2.6 times the measured."}, "notes": ["BoltzTraP2 interpolated the bands from 290 irreducible k-points. The sums over the Fermi surface are at 300 K, without spin–orbit coupling. The plasma frequency is Drude's, unscreened. All electrons are taken to have one mean free path λ, which isn't calculated. Correlations that make electrons heavier are left out.", "These are the figures of the magnetic order that is given, and can change much with that order.", "The remaining notes are on the crystal's structure and ground state.", "r²SCAN puts the magnetic metals Cr, Fe and Co too low in energy beside many of their compounds, so one that has been made can seem unstable, most of all where that element is among its competing phases.", "r²SCAN can give a metal moments that are too large, or that the real one lacks, and can choose the wrong order."], "structure": {"cell": {"a": 5.06, "c": 24.97}, "sites": [["Y", "3a", 0, 0, 0], ["Y", "6c", 0, 0, 0.1419], ["Fe", "18h", 0.1673, 0.8327, 0.2521], ["Ni", "3b", 0, 0, 0.5], ["Ni", "6c", 0, 0, 0.3319]], "relaxed_in": "r²SCAN", "starting_structure": "a calculated one from the Open Quantum Materials Database"}, "values": {"plasma_frequency_eV": 3.13, "rms_fermi_velocity_1e5_m_per_s": 2.81, "resistivity_times_mean_free_path_1e-16_ohm_m2": 17.9, "lowest_plasma_frequency_eV": 3.02, "highest_plasma_frequency_eV": 3.34, "resistivity_times_mean_free_path_along_best_axis_1e-16_ohm_m2": 17.9, "resistivity_times_mean_free_path_along_worst_axis_1e-16_ohm_m2": 17.9, "spin_polarisation_of_current_percent": 58}, "ground_state": {"method": "r²SCAN", "program": "dft", "energy_above_hull_meV_per_atom": 98, "magnetic_order": "ferromagnetic"}, "notes_on_the_results": {"notes": ["The plasma frequency is 3.02 eV in the ab plane and 3.34 along c, with a root mean square of 3.13.", "The mean plasma frequency is 2.78 eV for the majority spin and 1.43 eV for the minority spin, which add in squares. In these sums the two spins have 0.19 and 0.53 states per eV and atom, with root-mean-square velocities of 4.87 and 1.50 × 10⁵ m/s. With one relaxation time, the current's spin polarisation is 58%, in favour of the majority spin."]}, "run_times": {"this_property": ["r²SCAN single point with band energies, 5 runs (12 atoms, 500 k-points, spin-polarised): from 18 s (bands at 132 k-points) to 68 s (bands at 320 k-points) on 16 vCPUs, summing to 3.2 min.", "BoltzTraP2, band interpolation and Boltzmann transport, 3 runs (12 atoms): from 8 s (16 bands, 58 irreducible k-points) to 13 s (18 bands, 132 irreducible k-points) on 4 vCPUs (Intel Xeon), summing to 30 s.", "Together these used 54 vCPU-minutes."]}}